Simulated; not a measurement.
{"formula": "(NH4)2NaCrF6", "space_group": "Fm-3m", "property": "magnetocrystalline anisotropy and orbital moments", "method": {"name": "r²SCAN with spin–orbit coupling, by second variation with a local stand-in for r²SCAN's exchange–correlation kernel in the spins' response", "program": "dft", "known_error": "We haven't tested its orbital moments against measurements."}, "notes": ["These values belong to the calculated collinear order, which may well not be the real one, and another order would have others.", "The crystal and its order are cubic, so to second order in the coupling no direction is favoured. The fourth-order constant that is left isn't calculated.", "Orbital moments are means over a site's atoms, within atomic spheres, in second variation, and positive where parallel to the atom's spin.", "The finest k-mesh has 64 points, with 92 empty bands and a smearing of 0.05 eV.", "The remaining notes are on the crystal's structure and ground state.", "In our tests on five chlorides and bromides, the gap in r²SCAN with a U was up to 1.5 eV too narrow. We have tested no fluoride, whose gap may be several eV too narrow.", "r²SCAN+U can choose the wrong magnetic order, or give one to a crystal that really has none."], "caution": "The crystal's structure or ground state is in some doubt; see the notes after the results.", "values": {"anisotropy_constant_MJ_per_m3": null, "spin_magnetisation_T": 0.23, "orbital_moments_μB": {"spins along a": {"Cr": -0.025}}}, "structure": {"cell": {"a": 8.476}, "sites": [["Na", "4a", 0, 0, 0], ["Cr", "4b", 0.5, 0.5, 0.5], ["N", "8c", 0.25, 0.25, 0.25], ["H", "32f", 0.3195, 0.3195, 0.3195], ["F", "24e", 0.2744, 0, 0]], "relaxed_in": "r²SCAN+U (U = 1 eV on Cr)", "starting_structure": "a calculated one from the Materials Project"}, "ground_state": {"method": "r²SCAN+U", "program": "dft", "energy_above_hull_meV_per_atom": 0, "magnetic_order": "ferromagnetic", "kind_of_order_is_decided_in_this_method": false}, "notes_on_the_results": {"notes": ["Spin–orbit coupling is added to the collinear state by second variation. In r²SCAN the spin moments within atomic spheres are Cr 2.38 μB. This calculation leaves out the U, so its moments and gap differ from the ground state's. Without spin–orbit coupling, and on a rough k-mesh, the gap is about 3.6 eV.", "The remaining notes are on the crystal's structure and ground state.", "The magnetic order is undecided, since the lowest states are too close to rank with confidence.", "The gap depends on the order: in r²SCAN+U and on the same k-points, another state, with opposed spins and no net moment, has a gap that is 0.07 eV wider."]}, "run_times": {"this_property": ["r²SCAN single point with force-theorem magnetic anisotropy (18 atoms, 4×4×4 k-mesh, spin-polarised): 17 s on 4 vCPUs (AMD EPYC)."]}}